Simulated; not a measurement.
{"formula": "HfTiO4", "space_group": "P-1", "property": "doping limits", "method": {"name": "r²SCAN supercells of the charged native defects, at one k-point, corrected for their size, and set against HSE06's band edges, with the energies of some that come near setting a limit from a larger supercell of 192 atoms", "program": "VASP 6.6.1, with our DFT code for the band edges and the permittivity, and pydefect 0.10.1 for the correction", "known_error": "Where two crystals' limits differed by 0.75 eV or more, the one with the lower value had reached the higher measured carrier density in 26 of 26 p-type pairs, mostly against three oxides, and 36 of 47 n-type ones, and in wide gaps the limits can be too hopeful by 0.7 eV or more."}, "notes": ["The limits are from vacancies of Hf, Ti and O; interstitial Hf, Ti and O; the antisites O on Hf, O on Ti, Hf on O and Ti on O. Of the sites of O, only three were calculated. Net charges are in brackets, with any spin. With its electrons paired, each is taken at its usual charges, or, if it has none, at growing charges of both signs, up to one that is too great for it, and beyond 4 only as far as its ions' full charges lead. Unpaired electrons are tried where one of those states has a level for them. A listed state needn't be the defect's stable one anywhere in the gap, and at a high charge may include carriers that the host traps beside it. The supercell has 96 atoms, and its images lie 10.7 Å apart. There, at one mean-value k-point, away from Γ, VASP relaxed 116 defect structures with PBEsol, and then, with r²SCAN, each defect's best at each charge that it held. A relaxation stops, often at its first step in the second functional, once it is predicted to gain under 4 meV more in the first or 8 meV in the second, and that gain is counted. One that runs out of steps may have up to 50 meV left. The size correction (after Kumagai and Oba) uses a static permittivity of 18 to 30 by axis.", "A limit is the Fermi level at which the first of these native defects costs nothing, and says nothing of whether a dopant dissolves or is shallow.", "The remaining notes are on the crystal's structure and ground state.", "In a wide-gap oxide of Ti, V, Nb, Ta, Mo or W, the gap in r²SCAN is typically 0 to 15% below the measured edge of absorption, by our tests."], "structure": {"cell": {"a": 4.88, "b": 5.021, "c": 5.354, "alpha": 94.65, "beta": 92.22, "gamma": 94.22}, "sites": [["Hf", "2i", 0.0248, 0.2801, 0.2184], ["Ti", "2i", 0.473, 0.2427, 0.6911], ["O", "2i", 0.218, 0.0831, 0.8826], ["O", "2i", 0.2474, 0.5915, 0.0779], ["O", "2i", 0.2557, 0.524, 0.5628], ["O", "2i", 0.291, 0.0434, 0.3849]], "relaxed_in": "r²SCAN", "starting_structure": "an ordered model of a disordered alloy, made by putting other elements into a structure from the Materials Project or the Crystallography Open Database and relaxing it with the learned potential PET-OMat"}, "values": {"host_band_gap_eV": 4.92, "p_type_limit_above_valence_band_eV": 1.4, "n_type_limit_below_conduction_band_eV": null, "growth_for_these_limits": "the best for each doping", "are_only_lower_bounds": true}, "ground_state": {"method": "r²SCAN", "program": "our DFT code", "energy_above_hull_meV_per_atom": 16, "magnetic_order": "none"}, "notes_on_the_results": {"notes": ["Aligned by the mean electrostatic potential, HSE06's valence-band top lies 0.67 eV below r²SCAN's, and its conduction-band bottom 0.63 eV above r²SCAN's, whose gap is 3.61 eV with the supercell's settings. These values leave out spin–orbit coupling, which hardly changes the ground state's gap. HSE06 can make a gap this wide too narrow, and both limits too hopeful. In our tests the limits were up to 0.7 eV too hopeful in main-group oxides and nitrides, and the gaps fell shortest in salts, while those of titanates and a tantalate were about right. The chemical potentials are bounded by the crystal's competing phases, calculated in our DFT code with r²SCAN at 0 K, and by O₂ at 1000 K and 1 bar, with free energies from CODATA and the NIST-JANAF tables. Any lower form of its own formula is ignored. These energies put the crystal 16 meV per atom above its competing phases of other formulas, which is within the functional's error, so it is taken as level with them, which narrows the chemical potentials' range or fixes them.", "With r²SCAN, VASP also relaxed the defects that come within 0.2 eV of setting the p-type limit in a larger supercell, of 192 atoms whose images lie 13.5 Å apart, and corrected them likewise. That changed their energies by +0.24 eV for interstitial Ti (4+) and −0.05 eV for the O vacancy (2+). The results include those changes, while the structures and the other defects' energies are the first cell's. The first cell alone gave a p-type limit of 1.46 eV. In our tests, doubling the cell once more moved such defects' pinning levels by 0.03 eV on average, either way, and by 0.16 at most.", "p-type limit: 1.40 eV, counted from the valence-band top into the gap. With the Fermi level there, interstitial Ti (4+) costs nothing. This is with chemical potentials, counted from the elements at 0 K, of −9.21 eV for Hf, −7.78 eV for Ti and −1.10 eV for O, in equilibrium with O₂ gas at 1000 K and 1 bar, solid HfO₂ from the Materials Project and solid TiO₂ from the Materials Project.", "In that growth, with the Fermi level at the valence-band top, the formation energies, in the order in which the donors would pin it, are −5.58 eV for interstitial Ti (4+), −2.56 eV for the O vacancy (2+), −6.74 eV for Ti on O (6+), −4.36 eV for interstitial Hf (4+), −6.22 eV for Hf on O (6+), −5.06 eV for Ti on O (5+, spin 1/2), −2.74 eV for interstitial Ti (3+, spin 1/2), −3.15 eV for Hf on O (5+, spin 1/2), −0.98 eV for interstitial Hf (3+, spin 1/2), −0.26 eV for Ti on O (4+), 0.64 eV for Hf on O (4+), 2.15 eV for Ti on O (3+, spin 1/2), 0.91 eV for the O vacancy (+, spin 1/2), 4.06 eV for Hf on O (3+, spin 1/2), 5.53 eV for Ti on O (2+, spin 1), 6.71 eV for O on Ti (2+, spin 1), 8.01 eV for Hf on O (2+), 7.65 eV for O on Ti (+, spin 1/2), 7.73 eV for O on Hf (+, spin 1/2) and 9.48 eV for Ti on O (+, spin 1/2). Interstitial Ti (4+) has 6 O at 1.82 to 2.05 Å.", "n-type limit: not settled, since the atoms didn't settle around one form of O on Hf (6−), which might pin first. The structures that did settle put it at 0.08 eV or more, counted from the conduction-band bottom into the gap. With the Fermi level at that value, the Hf vacancy (4−) costs nothing. This is with chemical potentials, counted from the elements at 0 K, of −3.40 eV for Hf, −1.98 eV for Ti and −4.00 eV for O, in equilibrium with solid HfO₂ from the Materials Project, solid TiO₂ from the Materials Project and solid Ti₅O₉.", "In that growth, with the Fermi level at the conduction-band bottom, the formation energies, in the order in which the acceptors would pin it, are −0.31 eV for the Hf vacancy (4−), 0.33 eV for the Ti vacancy (4−), 0.34 eV for interstitial O (2−), 1.93 eV for O on Hf (6−), 4.01 eV for O on Hf (5−, spin 1/2), 3.23 eV for the Hf vacancy (3−, spin 1/2), 3.36 eV for the Ti vacancy (3−, spin 1/2), 5.32 eV for O on Hf (4−), 5.92 eV for O on Ti (4−), 7.90 eV for O on Ti (3−, spin 1/2), 8.01 eV for O on Hf (3−, spin 1/2), 3.49 eV for interstitial O (−, spin 1/2), 10.75 eV for O on Hf (2−), 10.81 eV for O on Ti (2−), 13.49 eV for O on Ti (−, spin 1/2) and 14.22 eV for O on Hf (−, spin 1/2). Around the Hf vacancy (4−), its 7 nearest O (at first 2.05 to 2.33 Å away) move by 0.1 to 0.3 Å outwards.", "O on Hf (2+), O on Ti (4+) and O on Ti (3+) are left out, since each doesn't hold that charge here, and takes electrons from the valence band or from distant atoms. The Ti vacancy (5−), interstitial O (3−), O on Ti (6−), O on Ti (5−), Hf on O (2−), Hf on O (−), Ti on O (2−) and Ti on O (−) are left out, since each doesn't hold that charge here, and gives electrons to the conduction band or to distant atoms. Whether a defect holds a charge was tested only in PBEsol or r²SCAN, so a state that is left out might be held with the Fermi level between r²SCAN's band edge and HSE06's. Ti on Hf wasn't calculated, being neutral at the ions' usual charges. But such an added ion may take another charge, so a limit may be too hopeful. A hole or an electron in a wide orbital that is made of a band's own states is taken to move with that band's edge from r²SCAN to HSE06. The formation energies above include that change, which is 1.25 eV for Ti on O (4+)."]}, "run_times": {"this_property": ["Our DFT code, r²SCAN single point (12 atoms, 80 k-points): 9 s on 4 vCPUs (Intel Xeon 6975P-C).", "Our DFT code, HSE06 single point with band energies (12 atoms, 48 k-points, bands at 8 k-points): 93 s on 16 vCPUs (AMD EPYC).", "Our DFT code, r²SCAN single point with band energies (12 atoms, 160 k-points, bands at 4 k-points): 17 s on 4 vCPUs (Intel Xeon 6975P-C).", "Our DFT code, r²SCAN DFPT Γ-point phonons, permittivity and Born charges with their ground state (12 atoms, 80 k-points, further k-points of its own for the field's response): 1.7 min on 4 vCPUs (Intel Xeon Platinum 8488C).", "pydefect, finite-size charge corrections, 156 runs: 2 to 4 s each on 4 vCPUs, summing to 6.4 min.", "Its runs, timed or not, include those on the perfect crystal, and any on an element, but not those behind its hull of competing phases."]}}